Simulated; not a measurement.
{"formula": "SrIrGe3", "space_group": "I4mm", "property": "phonon spectrum", "method": {"name": "harmonic phonons by finite displacements in r²SCAN", "program": "The DFT code for the forces and phonopy 4.13 for the interpolation, with our own scripts for the force constants and sums", "known_error": "In our tests on crystals that r²SCAN makes metals without moments, the entropy at 298 K was typically 2% from the measured one and at worst 13% too low (13 crystals), the highest optical frequency at Γ, without any longitudinal shift, typically 4% and at worst 14% (14), and the zone's boundary wasn't tested."}, "notes": ["The force constants are from frozen waves at 10 distinct wavevectors, on a superlattice that is at least 12 Å across.", "The electrons are smeared by 0.15 eV, which weakens any anomaly that comes from the Fermi surface.", "The sums over the modes are given whether or not the crystal survives to each temperature, and leave out anharmonicity, thermal expansion and the electrons' part.", "The k-points can move a metal's low modes far: in our tests a denser mesh raised one by half in one metal, and made a large imaginary one real in another.", "An instability that the Fermi surface causes between the calculated wavevectors could be missed, as could a weak one to a uniform strain.", "The Debye temperature is that of a Debye spectrum with the same mean frequency, and can lie far from the usual one, which rests on the sound waves.", "The dispersion's lines are in the reciprocal axes of the conventional cell, and run from Γ up to the wave that doubles the primitive cell. A point with * is interpolated, which is least sure for the lowest branches, and can make a real mode imaginary.", "Wavevectors q are in the reciprocal axes of the conventional cell.", "The values leave out spin–orbit coupling."], "values": {"has_imaginary_modes": false, "highest_frequency_cm-1": 250, "optical_frequencies_at_gamma_cm-1": [99, 99, 120, 120, 127, 149, 149, 149, 202, 224, 234, 234], "frequencies_at_zone_boundary_cm-1": {"q = (0, 0, 1)": [59, 59, 80, 80, 110, 110, 114, 124, 151, 157, 157, 171, 233, 233, 239], "q = (1/2, 0, 1/2)": [71, 73, 92, 97, 106, 115, 124, 132, 137, 141, 166, 175, 226, 232, 233], "q = (1/2, 1/2, 0)": [81, 85, 87, 94, 103, 110, 115, 155, 155, 158, 165, 172, 195, 223, 249]}, "dispersion_cm-1": {"(ζ, 0, 0)": {"ζ = 0": [0, 0, 0, 99, 99, 120, 120, 127, 149, 149, 149, 202, 224, 234, 234], "ζ = 1/4*": [41, 43, 72, 100, 107, 110, 120, 133, 138, 141, 159, 193, 226, 233, 234], "ζ = 1/2": [72, 75, 94, 96, 101, 114, 124, 132, 139, 142, 166, 176, 226, 233, 233], "ζ = 3/4*": [66, 72, 89, 91, 103, 109, 117, 132, 145, 148, 158, 172, 227, 233, 238], "ζ = 1": [59, 59, 80, 80, 110, 110, 114, 124, 151, 157, 157, 171, 233, 233, 239]}, "(ζ, ζ, 0)": {"ζ = 0": [0, 0, 0, 99, 99, 120, 120, 127, 149, 149, 149, 202, 224, 234, 234], "ζ = 1/8*": [29, 30, 53, 99, 109, 113, 116, 132, 139, 143, 159, 198, 225, 230, 236], "ζ = 1/4": [53, 59, 96, 101, 101, 109, 116, 131, 136, 148, 166, 186, 219, 227, 241], "ζ = 3/8*": [71, 84, 94, 98, 103, 103, 116, 145, 147, 156, 170, 173, 204, 225, 247], "ζ = 1/2": [81, 85, 87, 94, 103, 110, 115, 155, 155, 158, 165, 172, 195, 223, 249]}, "(0, 0, ζ)": {"ζ = 0": [0, 0, 0, 99, 99, 120, 120, 127, 149, 149, 149, 202, 224, 234, 234], "ζ = 1/4*": [19, 19, 37, 98, 98, 118, 118, 126, 149, 151, 151, 200, 226, 234, 234], "ζ = 1/2": [36, 36, 71, 94, 94, 114, 114, 124, 150, 154, 154, 191, 232, 234, 234], "ζ = 3/4*": [51, 51, 87, 87, 100, 111, 111, 124, 151, 156, 156, 179, 233, 233, 237], "ζ = 1": [59, 59, 80, 80, 110, 110, 114, 124, 151, 157, 157, 171, 233, 233, 239]}}, "density_of_states": {"bin_width_cm-1": 20, "percent_of_modes": [0, 1, 3, 8, 14, 19, 8, 14, 10, 2, 3, 14, 3]}, "mean_frequency_cm-1": 140, "mean_frequency_by_element_cm-1": {"Sr": 118, "Ir": 126, "Ge": 153}, "debye_temperature_of_the_mean_frequency_K": 269, "widest_gap_cm-1": 0, "zero_point_energy_meV_per_atom": 26.1, "vibrational_free_energy_meV_per_atom": {"50 K": 25, "100 K": 21, "200 K": -1, "298 K": -35, "600 K": -181, "1000 K": -435}, "vibrational_entropy_J_per_K_mol_atoms": {"50 K": 4.3, "100 K": 13.7, "200 K": 28.0, "298 K": 37.3, "600 K": 54.3, "1000 K": 67.0}, "isochoric_heat_capacity_J_per_K_mol_atoms": {"50 K": 9.0, "100 K": 17.8, "200 K": 22.7, "298 K": 23.9, "600 K": 24.7, "1000 K": 24.8}, "isochoric_specific_heat_at_298_K_J_per_g_K": 0.24, "mean_on_site_force_constant_N_per_m": {"Sr": 76, "Ir": 217, "Ge": 113}, "rms_displacement_along_one_axis_at_298_K_Å": {"Sr": 0.091, "Ir": 0.071, "Ge": 0.089}, "rms_displacement_along_one_axis_at_0_K_Å": {"Sr": 0.042, "Ir": 0.03, "Ge": 0.043}, "rms_displacement_by_axis_at_298_K_Å": {"Sr": {"c": 0.088, "perpendicular to c": 0.092}, "Ir": {"c": 0.07, "perpendicular to c": 0.071}, "Ge": {"c": 0.083, "perpendicular to c": 0.092}}}, "structure": {"cell": {"a": 4.48, "c": 10.097}, "sites": [["Sr", "2a", 0, 0, 0], ["Ir", "2a", 0, 0, 0.3499], ["Ge", "2a", 0, 0, 0.5879], ["Ge", "4b", 0, 0.5, 0.2462]], "relaxed_in": "r²SCAN", "starting_structure": "a calculated one from the Materials Project"}, "ground_state": {"method": "r²SCAN", "program": "dft", "energy_above_hull_meV_per_atom": 0, "magnetic_order": "none"}, "notes_on_the_results": {"notes": ["The zone's boundary is listed only where a wave doubles the cell. The softest mode there has 54% of its kinetic energy on Ir and 43% on Ge, and moves the atoms mostly perpendicular to c.", "The spectrum has no gap wider than 6 cm⁻¹."]}, "run_times": {"this_property": ["r²SCAN single point (5 atoms, 1,024 k-points): 22 s on 4 vCPUs (Intel Xeon).", "r²SCAN single point, 58 runs: from 10 s (5 atoms, 1,024 k-points) to 3.5 min (20 atoms, 256 k-points) on 16 vCPUs, summing to 64 min.", "phonopy, phonon spectrum and thermal properties from given force constants (5 atoms): 1 s on 4 vCPUs (Intel Xeon).", "phonopy, phonon density of states from given force constants (5 atoms): 1 s on 4 vCPUs (Intel Xeon).", "phonopy, phonon dispersion from given force constants (5 atoms): 1 s on 4 vCPUs (Intel Xeon).", "Together these used 17 vCPU-hours."]}}